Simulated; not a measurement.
{"formula": "Ba6InAl", "space_group": "I4/mmm", "property": "magnetic moments under pressure", "method": {"name": "r²SCAN, from cells of slightly less and more volume with the shape and atoms relaxed, at 0 K", "program": "dft", "known_error": "In our tests of r²SCAN on three strongly magnetic metals, the net moment's fall with pressure was within 12% of the measured one in two of them, but three times too small in YFe₂, and in 29 crystals whose d ln m/d ln V was 1 or more, another meta-GGA found no magnetic order in half, and typically differed by a factor of two in the rest."}, "caution": "The crystal's structure or ground state is in some doubt; see the notes after the results.", "values": {"log_moment_slope_with_log_volume": 0.06, "hydrostatic_bulk_modulus_GPa": 12.5}, "structure": {"cell": {"a": 6.06, "c": 22.768}, "sites": [["Ba", "4e", 0, 0, 0.2488], ["Ba", "8g", 0, 0.5, 0.0858], ["In", "2a", 0, 0, 0], ["Al", "2b", 0, 0, 0.5]], "relaxed_in": "r²SCAN", "starting_structure": "a calculated one from the Alexandria database"}, "ground_state": {"method": "r²SCAN", "program": "dft", "energy_above_hull_meV_per_atom": 60, "magnetic_order": "antiferromagnetic"}, "notes_on_the_results": {"notes": ["With 2% less and more volume (steps of 0.02 in ln V), and the shape and atoms relaxed, in the same magnetic order, the pressure changes by +0.26 and −0.24 GPa, which is a bulk modulus of 12.5 GPa. Each 1% of volume changes a by 0.26% and c by 0.47%.", "The integral of the spin density's size, which is 0.33 μB per atom, changes by −0.16% when squeezed and by +0.08% when stretched, so d ln m/d ln V is 0.06.", "The remaining notes are on the crystal's structure and ground state.", "Only some starts reach its moments, and DFT often gives such a metal moments that the real one lacks, so this one's may not be real.", "In its magnetic order, a distortion shifts atoms by up to 0.02 Å, which is averaged out in the structure that is given."]}, "run_times": {"this_property": ["r²SCAN relaxation in a fixed cell, 7 runs (16 atoms, 108 k-points, spin-polarised): from 1.8 min (1 step) to 5.7 min (3 steps) on 16 vCPUs, summing to 20 min."]}}